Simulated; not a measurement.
{"material": "amorphous SiO₂/largely crystalline HfO₂ with an oxide layer of Sc, at 10.9×10¹⁴ cations/cm²", "family": "thinner and thicker dipole layers between amorphous silica and largely crystalline hafnia", "design": {"dopant": "Sc", "codopant": null, "share": 50, "cations": 12}, "added_cations_1e14_per_cm2": {"Sc": 10.88}, "method": "Learned potentials made this structure. NEP89 quenched the two films, and PET-MAD relaxed them, and then, with every mass set to 25 u, melted the middle of the stack at 5000 K, held it at 3200 K for 4.5 ps, cooled it to 1400 K in 9 ps and then to 100 K, and relaxed it. r²SCAN at 500 eV (PAW, Γ point, dipole correction) then relaxed it for up to 12 steps, towards 0.12 eV/Å. Atoms tagged 0 stayed where the potentials put them, and those tagged 2 moved as one body. The undoped stacks' and crystalline oxides' values were calculated beforehand in the DFT code, with the same PAW files. A threshold shift is the vacuum step of a blank, which is the same stack with a layer of HfO₂, less this stack's. The blank's layer has as many cations as this one. What HSE06 adds to the blank is taken from a blank with eight. No cell was tested for whether bonds still join the silica to the hafnia.", "check_against_measurements": "At this dose the method failed its check. With La, Al and Y, mean shifts from the blank were 0.37 V off, where predicting no shift gives 0.29, though the three came out in the measured order. From the stack with no layer, which wasn't the check's zero, they were 0.20 V off. The measured values were interpolated or scaled from other doses, and the other elements and quantities are unchecked at this one. Measured with Sc alone, in other stacks: −0.05 V for a whole film of its oxide, with fixed charge taken out (Adachi et al., ECS Transactions 11(4), 157, 2007).", "limits": "There is no silicon channel, gate metal or fixed charge, and the layer was put at the interface by hand. The potentials have no explicit long-range electrostatics. PET-MAD's energies favour large dipoles more than r²SCAN's do, so it probably exaggerates differences between layers. The slab's free faces can set its gap. The melt's height is fixed by an assumed volume for each oxide, which the added thickness mostly repeats.", "note": "This is one small glass. Its step scatters from glass to glass by 0.6 to 1.2 V, depending on the layer, so only the mean of many is a prediction. A state's shares are as the DFT code divides it among the atoms, and another division would give other shares.", "zero_of_the_shifts": "The blank only adds HfO₂ to HfO₂, which should shift nothing, yet its vacuum step lies 0.41 ± 0.05 V from that of the stack with no layer, for an unknown cause. So the zero of these shifts is unsure by about that much, and those from the blank were mostly more negative than the measured ones. This layer's mean shift is negative from the blank and positive from the stack with no layer, so the calculation doesn't show which way it moves a threshold.", "threshold_shift_of_all_cells_V": {"mean": -0.152, "standard_error": 0.078, "cells": 127, "mean_from_the_stack_with_no_layer": 0.263}, "r2SCAN": {"vacuum_step_hafnia_less_silica_eV": -2.177, "slab_gap_eV": 3.932, "highest_filled_state_shares": {"Si": 0.01, "O": 0.92, "Hf": 0.01, "Sc": 0.06}, "lowest_empty_state_shares": {"Si": 0.0, "O": 0.4, "Hf": 0.6, "Sc": 0.0}, "threshold_shift_V": 0.661, "largest_force_left_eV_per_angstrom": 0.085, "dopants": {"Sc": {"effective_coordination_number": 4.96, "oxygen_bond_angstrom": 2.088, "share_of_its_oxygens_on_Si": 0.31, "share_of_its_oxygens_on_Hf": 0.5}}, "Si_O_Si_bridges": 42, "oxygens_on_one_Si": 12, "O_O_bonds": 0}, "structure_from_the_learned_potentials": {"cell_angstrom": [10.5, 10.5, 30.0], "elements": "Si Si O O O Si O Si Si O O Si O O Si O O O O O O Si O O Si Si Si Si O O O Si O O O O Si O Si O O O O O Si O O O Si O O Si O Si O O Si O O O Si O Si O O O O O Si O Si O Hf O Hf O O O O O O O O O Hf Hf Hf Hf O O O O O O O Hf Hf Hf O O O O O Hf Hf O O O O Hf O Hf O O O Hf O Hf Hf O Hf O O Hf O O O O Hf Hf Hf O Hf O O O O O Hf O Hf O O O O Sc O O Sc Sc Sc O O Sc O O Sc O O Sc O O Sc O Sc O Sc O O O O Sc O Sc", "tags": "110100111011100001001011010000100110001000000011011111000101111100111011111111111121212121222112112221222221222212122122121212212121112121111222111111111111111111111111111111", "positions_angstrom": [[10.227, 4.749, 12.481], [5.677, 7.489, 9.607], [6.332, 1.3, 5.3], [6.586, 6.227, 13.37], [5.314, 8.679, 8.508], [4.929, 1.329, 6.154], [2.128, 0.544, 11.584], [7.981, 3.876, 10.692], [1.004, 10.463, 12.558], [9.841, 3.925, 7.028], [6.55, 4.362, 11.317], [9.143, 8.511, 15.465], [0.851, 3.807, 11.708], [1.359, 10.039, 5.547], [8.41, 9.022, 7.495], [3.289, 8.158, 5.728], [5.456, 6.79, 6.524], [9.058, 4.871, 11.361], [3.045, 9.826, 7.74], [9.927, 9.384, 7.066], [4.414, 6.589, 10.106], [8.284, 3.799, 7.489], [2.872, 2.614, 10.351], [1.488, 0.173, 14.092], [10.483, 0.13, 6.192], [10.187, 7.884, 12.567], [7.74, 1.018, 6.075], [6.879, 6.454, 7.218], [4.402, 2.863, 6.234], [0.426, 1.409, 7.062], [10.085, 0.718, 12.299], [3.821, 6.833, 6.507], [3.861, 0.31, 5.464], [6.187, 6.942, 16.479], [4.33, 4.975, 12.678], [8.003, 7.577, 6.89], [0.567, 2.962, 7.454], [3.082, 6.84, 7.985], [1.563, 3.588, 10.25], [7.867, 2.301, 7.061], [8.279, 9.181, 9.087], [9.19, 0.723, 5.321], [6.716, 6.516, 8.838], [3.444, 5.372, 5.88], [4.472, 10.071, 8.513], [1.948, 3.514, 6.879], [7.741, 1.395, 13.478], [4.116, 0.141, 9.961], [2.856, 9.693, 6.11], [0.115, 6.334, 12.758], [8.34, 2.35, 11.104], [3.367, 5.756, 9.16], [6.494, 8.169, 10.82], [8.514, 1.08, 12.089], [8.104, 3.951, 9.081], [0.556, 2.949, 9.072], [3.469, 4.04, 6.83], [9.711, 4.101, 13.889], [7.447, 10.14, 6.857], [9.194, 6.941, 15.858], [5.984, 4.852, 12.782], [9.628, 8.597, 13.924], [3.502, 4.585, 14.029], [3.79, 2.963, 14.204], [3.98, 4.497, 8.335], [5.157, 0.792, 7.688], [2.077, 5.123, 9.893], [7.78, 10.311, 11.409], [3.467, 1.222, 10.994], [7.414, 4.981, 6.793], [7.949, 8.906, 10.656], [0.942, 8.857, 12.218], [7.668, 6.638, 20.529], [7.674, 8.104, 19.064], [7.765, 1.286, 20.481], [9.656, 5.362, 20.408], [0.79, 10.438, 19.084], [9.178, 1.698, 16.206], [8.331, 0.288, 18.631], [4.189, 2.811, 19.284], [6.097, 0.086, 20.494], [3.859, 10.3, 19.275], [2.432, 9.519, 24.691], [5.97, 7.852, 21.032], [2.429, 2.835, 23.165], [0.529, 1.384, 20.549], [5.929, 8.084, 23.171], [0.813, 5.703, 15.818], [4.18, 6.68, 22.685], [6.001, 2.564, 21.04], [9.431, 9.515, 24.696], [7.679, 9.202, 22.878], [2.429, 1.459, 24.638], [9.398, 7.852, 20.989], [2.095, 0.292, 16.658], [4.182, 0.17, 24.263], [9.358, 3.967, 19.004], [5.938, 3.924, 19.325], [2.43, 6.709, 24.64], [0.68, 9.202, 22.875], [0.683, 6.681, 22.684], [1.426, 2.856, 16.438], [0.68, 3.952, 22.873], [5.93, 2.836, 23.165], [7.681, 0.168, 24.264], [2.428, 4.267, 24.692], [7.678, 6.682, 22.685], [2.39, 5.4, 20.192], [4.179, 1.431, 22.681], [7.68, 5.419, 24.264], [0.682, 1.43, 22.68], [9.43, 2.835, 23.165], [5.753, 5.352, 20.683], [5.931, 4.264, 24.694], [7.404, 4.185, 16.226], [4.18, 5.419, 24.266], [7.681, 1.431, 22.681], [5.746, 9.035, 19.251], [0.681, 5.418, 24.263], [9.43, 6.706, 24.638], [9.526, 9.2, 19.291], [4.18, 3.953, 22.877], [0.601, 7.816, 18.97], [9.43, 8.085, 23.169], [4.154, 0.312, 14.915], [4.183, 9.205, 22.874], [9.43, 1.455, 24.634], [9.904, 4.957, 17.393], [2.431, 8.085, 23.168], [4.285, 1.341, 20.571], [0.681, 0.17, 24.261], [4.907, 4.7, 17.774], [4.021, 6.47, 20.621], [7.633, 2.777, 19.024], [5.929, 9.513, 24.699], [9.413, 0.027, 20.85], [9.431, 4.265, 24.692], [2.391, 2.003, 21.023], [7.727, 0.298, 16.623], [9.407, 2.628, 20.994], [0.784, 6.586, 20.547], [5.931, 1.453, 24.632], [7.681, 3.953, 22.875], [5.927, 6.704, 24.64], [7.583, 5.331, 18.925], [2.499, 1.721, 15.123], [1.286, 7.543, 15.489], [4.636, 1.443, 12.063], [0.413, 1.267, 17.218], [4.145, 6.704, 16.709], [7.858, 5.915, 16.948], [1.953, 4.925, 14.284], [4.368, 5.189, 15.276], [4.246, 0.341, 16.909], [9.615, 9.504, 16.709], [7.586, 9.136, 15.326], [6.096, 7.671, 14.627], [6.32, 3.606, 13.852], [3.973, 2.352, 16.753], [5.502, 1.571, 13.763], [6.008, 10.039, 17.543], [6.475, 1.669, 15.775], [5.471, 3.631, 15.97], [2.313, 5.535, 17.121], [2.56, 9.044, 15.185], [4.184, 7.858, 14.826], [2.846, 3.674, 17.79], [0.405, 2.591, 18.885], [9.086, 8.018, 11.379], [2.456, 7.91, 21.01], [4.33, 7.533, 18.97], [2.361, 8.978, 18.729], [3.343, 8.696, 17.055], [8.279, 2.971, 14.832]]}, "structure_after_r2SCAN": {"cell_angstrom": [10.5, 10.5, 30.0], "elements": "Si Si O O O Si O Si Si O O Si O O Si O O O O O O Si O O Si Si Si Si O O O Si O O O O Si O Si O O O O O Si O O O Si O O Si O Si O O Si O O O Si O Si O O O O O Si O Si O Hf O Hf O O O O O O O O O Hf Hf Hf Hf O O O O O O O Hf Hf Hf O O O O O Hf Hf O O O O Hf O Hf O O O Hf O Hf Hf O Hf O O Hf O O O O Hf Hf Hf O Hf O O O O O Hf O Hf O O O O Sc O O Sc Sc Sc O O Sc O O Sc O O Sc O O Sc O Sc O Sc O O O O Sc O Sc", "tags": "110100111011100001001011010000100110001000000011011111000101111100111011111111111121212121222112112221222221222212122122121212212121112121111222111111111111111111111111111111", "positions_angstrom": [[10.278, 4.711, 12.456], [5.67, 7.483, 9.601], [6.332, 1.3, 5.3], [6.641, 6.032, 13.235], [5.314, 8.679, 8.508], [4.929, 1.329, 6.154], [2.286, 0.601, 11.786], [8.001, 3.779, 10.668], [1.054, 10.397, 12.518], [9.841, 3.925, 7.028], [6.534, 4.191, 11.22], [9.166, 8.372, 15.288], [0.857, 3.739, 11.682], [1.359, 10.039, 5.547], [8.41, 9.022, 7.495], [3.289, 8.158, 5.728], [5.456, 6.79, 6.524], [9.023, 4.764, 11.434], [3.045, 9.826, 7.74], [9.927, 9.384, 7.066], [4.413, 6.584, 10.109], [8.284, 3.799, 7.489], [2.868, 2.578, 10.308], [1.409, -0.021, 14.094], [10.483, 0.13, 6.192], [10.263, 7.83, 12.413], [7.74, 1.018, 6.075], [6.879, 6.454, 7.218], [4.402, 2.863, 6.234], [0.426, 1.409, 7.062], [10.165, 0.668, 12.197], [3.821, 6.833, 6.507], [3.861, 0.31, 5.464], [6.18, 6.758, 16.263], [4.34, 4.829, 12.533], [8.003, 7.577, 6.89], [0.567, 2.962, 7.454], [3.082, 6.84, 7.985], [1.575, 3.568, 10.224], [7.867, 2.301, 7.061], [8.279, 9.181, 9.087], [9.19, 0.723, 5.321], [6.716, 6.516, 8.838], [3.444, 5.372, 5.88], [4.472, 10.071, 8.513], [1.948, 3.514, 6.879], [7.852, 1.344, 13.437], [4.043, 0.075, 9.959], [2.856, 9.693, 6.11], [0.207, 6.293, 12.619], [8.402, 2.248, 11.022], [3.368, 5.756, 9.159], [6.497, 8.143, 10.824], [8.587, 1.01, 12.034], [8.104, 3.951, 9.081], [0.556, 2.949, 9.072], [3.469, 4.04, 6.83], [9.814, 4.164, 13.936], [7.447, 10.14, 6.857], [9.209, 6.805, 15.676], [5.978, 4.682, 12.671], [9.724, 8.511, 13.783], [3.484, 4.42, 13.857], [3.731, 2.788, 13.966], [3.98, 4.497, 8.335], [5.157, 0.792, 7.688], [2.08, 5.109, 9.893], [7.826, 10.222, 11.444], [3.529, 1.236, 10.967], [7.414, 4.981, 6.793], [7.96, 8.847, 10.634], [1.01, 8.82, 12.05], [7.672, 6.434, 20.3], [7.691, 7.878, 18.822], [7.753, 1.061, 20.25], [9.695, 5.172, 20.15], [0.713, 10.33, 18.818], [9.142, 1.591, 16.088], [8.329, 0.098, 18.436], [4.218, 2.526, 19.037], [6.096, -0.145, 20.232], [3.842, 10.021, 19.054], [2.44, 9.258, 24.46], [5.97, 7.631, 20.791], [2.437, 2.574, 22.934], [0.522, 1.216, 20.312], [5.937, 7.823, 22.94], [0.784, 5.556, 15.625], [4.188, 6.42, 22.454], [5.998, 2.32, 20.82], [9.439, 9.254, 24.464], [7.687, 8.942, 22.647], [2.437, 1.198, 24.406], [9.41, 7.637, 20.761], [2.164, 0.042, 16.616], [4.19, -0.091, 24.031], [9.352, 3.778, 18.775], [5.935, 3.699, 19.142], [2.438, 6.448, 24.409], [0.688, 8.941, 22.644], [0.691, 6.42, 22.453], [1.403, 2.628, 16.208], [0.688, 3.691, 22.641], [5.938, 2.575, 22.934], [7.689, -0.093, 24.032], [2.436, 4.006, 24.46], [7.686, 6.422, 22.453], [2.378, 5.17, 19.888], [4.187, 1.17, 22.45], [7.688, 5.158, 24.033], [0.69, 1.17, 22.448], [9.438, 2.574, 22.934], [5.739, 5.11, 20.496], [5.939, 4.003, 24.463], [7.386, 4.017, 16.127], [4.188, 5.158, 24.035], [7.689, 1.17, 22.449], [5.697, 8.782, 19.002], [0.689, 5.157, 24.032], [9.438, 6.445, 24.407], [9.516, 9.008, 19.094], [4.188, 3.692, 22.646], [0.645, 7.712, 18.742], [9.438, 7.824, 22.938], [4.16, 0.13, 14.65], [4.191, 8.944, 22.643], [9.438, 1.194, 24.402], [9.897, 4.782, 17.176], [2.439, 7.824, 22.937], [4.286, 1.078, 20.332], [0.689, -0.091, 24.03], [4.872, 4.495, 17.617], [4.004, 6.233, 20.363], [7.627, 2.57, 18.811], [5.937, 9.252, 24.468], [9.421, -0.178, 20.65], [9.439, 4.004, 24.461], [2.398, 1.778, 20.793], [7.735, 0.126, 16.438], [9.401, 2.424, 20.76], [0.822, 6.419, 20.28], [5.939, 1.192, 24.401], [7.689, 3.692, 22.644], [5.935, 6.443, 24.409], [7.572, 5.12, 18.734], [2.534, 1.539, 14.942], [1.361, 7.398, 15.407], [4.837, 1.503, 11.846], [0.401, 1.098, 17.007], [4.15, 6.484, 16.538], [7.851, 5.789, 16.784], [1.955, 4.82, 14.1], [4.358, 4.97, 15.119], [4.402, 0.201, 16.626], [9.629, 9.362, 16.529], [7.611, 8.982, 15.115], [6.112, 7.499, 14.413], [6.319, 3.451, 13.76], [3.916, 2.179, 16.517], [5.545, 1.451, 13.602], [6.067, 9.814, 17.341], [6.366, 1.442, 15.687], [5.452, 3.458, 15.846], [2.296, 5.299, 16.918], [2.682, 8.813, 14.906], [4.205, 7.607, 14.492], [2.788, 3.47, 17.617], [0.457, 2.464, 18.667], [9.125, 7.928, 11.269], [2.48, 7.608, 20.847], [4.396, 7.212, 18.693], [2.25, 9.038, 18.132], [3.573, 8.55, 16.736], [8.347, 2.924, 14.742]]}, "run_times": ["melt and quench of 2 cells with the learned potential PET-MAD, 64 runs (174 atoms): 2,165 to 7,647 s each on 4 vCPUs (AMD EPYC, Intel Xeon).", "r²SCAN relaxation, 128 runs (174 atoms): 92 to 1,336 s each on 16 vCPUs (AMD EPYC, Intel Xeon).", "HSE06 single point, 4 runs (174 atoms): 486 to 856 s each on 16 vCPUs (AMD EPYC, Intel Xeon)."]}